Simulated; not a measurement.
{"step": "Ru(EtCp)(dmpd)* + O* → Ru(CH3C(CH)CHC(CH2)CH3)(EtCp)* + OH*", "abbreviations": {"dmpd": "2,4-dimethylpentadienyl, C7H11", "EtCp": "ethylcyclopentadienyl, C7H9"}, "face": "Ru(0001)", "about": "Part of a network of reactions for the thermal atomic layer deposition of Ru on itself. The slab was cut from the crystal at rev-vdW-DF2's lattice (a = 2.711, c = 4.276 Å), and is 6.4 Å thick, with its lowest 50% of atoms held. In rev-vdW-DF2's tests of this slab with Cl, CO and an adatom, a finer k-mesh than the energies' moved an energy of adsorption by up to 0.01 eV (0.5%), a wider cell (where the site was the same) by 0.01 eV (0.6%), and more held layers by 0.07 eV (3.3%), where the percentages are of those energies' mean size.", "method": "Plane-wave PAW DFT in our DFT code. rev-vdW-DF2 made the structures and vibrations, from starts that learned potentials proposed, and r²SCAN+rVV10, optB88-vdW and RPBE are single points on those structures. optB88-vdW is close kin to rev-vdW-DF2, so their agreement shows little, and RPBE has no dispersion, so it binds large fragments too weakly. A star marks what is adsorbed. Each fragment is alone in its cell on a clean face, where a film that grows is crowded and rough. Energies are electronic, with no zero-point energy unless they say so. The slab is Ru100, with its lowest 50 atoms held, in a cell of 1.59 nm² by 27.5 Å, with a dipole correction. Its k-mesh is 2×2 shifted for structures and 3×3 shifted for energies, which are extrapolated from a Gaussian smearing of 0.2 eV. Each energy had a search for lower electronic states. rev-vdW-DF2's also tested for a magnet, and the other methods have spin only where it found one. Wavenumbers are with the slab held still, so by the reduced mass the stretch of a bond to one of its atoms is too low, by up to about half where that atom is much the lighter. Reactants and products are each at their lowest found, and apart, from runs that aren't among those timed here. For a metal complex that any cycle doses, a whole silane, H2, O2, O3 and N2O, that is only among the forms in which it lands from the gas. Atoms count as bonded within 1.22 times the sum of their covalent radii plus 0.1 Å, and hollows of different stacking aren't told apart.", "search": "The learned potential PET-MAD began 18 scans and 40 guesses with the bonds half made, and refined the lowest, which it also tried at 24 other places. Another learned potential climbed from 32 copies of the lowest tops. DFT tried 4 of the lowest paths, and a lower one may exist. Moves between sites and conformers are taken to be faster than the step. One calculator jumped between all these structures, which is the likely cause of any warning on its trajectory's energy.", "known_errors": ["Against 15 barriers of small molecules on Ru, Rh, Ir and NiAl, derived from measurements (three are those of functionals that match molecular beams, one of them RPBE), the mean absolute error was 0.41 eV (46% of the mean size) in rev-vdW-DF2, 0.50 (55%) in r²SCAN+rVV10, 0.35 (39%) in optB88-vdW and 0.16 (18%) in RPBE. On average rev-vdW-DF2 put the 7 from the gas 0.56 eV (77%) too low, the 5 splittings on the surface 0.29 eV (31%) too low and the 3 recombinations 0.28 eV (22%) too high. In rev-vdW-DF2, 29 differences between them of over 0.2 eV (0.87 on average) were 58% off, and 86% had the right sign. So rev-vdW-DF2 missed our pass mark (0.2 eV and 25%, with differences under 50% off and 85% right in sign). RPBE met it. Trends between faces are barely tested. No measured case had a halogen, a precursor or a large ligand, or was on Mo or a silicide.", "In all 26 whole reactions that were checked against tabulated enthalpies (of metal halides, carbonyls and RuO₄), all four methods put the way from the gaseous precursor to the film too far uphill, by a mean 1.6 to 1.9 eV a molecule (47% to 57% of the mean size). Their spread doesn't show this error, and how it's shared among the steps is unknown.", "A random 162 steps were searched again on PET-MAD alone, about three times as hard and from another seed. In rev-vdW-DF2 its top was over 0.1 eV lower (about 14% of a typical barrier) in 24, and that much higher in 11. Only 10 of the lower ones were converged saddles that lead to the products, and those were at most 0.5 eV lower.", "As a test of the program alone, VASP made r²SCAN+rVV10 single points on the same structures for 1099 steps of smaller fragments without spin. Its barriers differed from our DFT code's by a mean 0.004 eV (0.6% of their mean size), and by at most 0.03."], "outcome": "The top is a saddle that was converged on DFT's forces, with a negative curvature along its mode. DFT relaxations from its two sides gave the structures before and after it. Those could stop at 0.05 eV/Å, so either may be a shelf and no true minimum.", "top_above_the_reactants_eV": {"rev-vdW-DF2": 1.08, "r²SCAN+rVV10": 1.16, "optB88-vdW": 1.1, "RPBE": 1.23, "range": "0.15 eV, 13% of their mean size (0.08 eV without RPBE)"}, "reaction_energy_eV": {"rev-vdW-DF2": -2.22, "r²SCAN+rVV10": -2.3, "optB88-vdW": -2.06, "RPBE": -1.31, "range": "0.99 eV, 50% of their mean size (0.24 eV without RPBE)", "signs": "agree"}, "rates": {"about": "By transition-state theory, at kT/h over the highest in free energy of the top and the two sides, with no tunnelling, diffusion or count of equivalent paths. Where two fragments meet, a constant is per site, and is to be multiplied by both coverages. The adsorbate's atoms vibrate harmonically on a rigid slab, with imaginary modes and those under 50 cm⁻¹ raised to that, which understates the entropy of what is loosely bound.", "°C": [200, 300, 400], "forward": {"rev-vdW-DF2_zero_point_change_to_the_top_eV": -0.12, "rev-vdW-DF2_prefactor_over_the_top_at_300_°C_per_s": "7.1e+12", "log10_rate_constant_per_s": {"rev-vdW-DF2": [2.6, 4.4, 5.8], "r²SCAN+rVV10": [1.8, 3.8, 5.2], "optB88-vdW": [2.4, 4.3, 5.6], "RPBE": [1.0, 3.1, 4.6], "range": [1.6, 1.3, 1.2], "range_without_RPBE": [0.8, 0.6, 0.6]}}, "backward": {"rev-vdW-DF2_zero_point_change_to_the_top_eV": -0.05, "rev-vdW-DF2_prefactor_over_the_top_at_300_°C_per_s": "1.8e+13", "log10_rate_constant_per_s": {"rev-vdW-DF2": [-21.3, -15.3, -11.0], "r²SCAN+rVV10": [-23.1, -16.7, -12.3], "optB88-vdW": [-19.8, -14.0, -10.0], "RPBE": [-13.2, -8.6, -5.4], "range": [9.9, 8.1, 6.9], "range_without_RPBE": [3.3, 2.7, 2.3]}}}, "in_rev-vdW-DF2": {"apart": {"Ru(EtCp)(dmpd)*": "C to 1 Ru (×2)", "O*": "O to 3 Ru", "Ru(CH3C(CH)CHC(CH2)CH3)(EtCp)*": "Ru to 3 Ru; C to 1 Ru (×3); C to 2 Ru (×2); H to 1 Ru", "OH*": "O to 3 Ru"}, "along_the_path": {"before": {"eV_against_the_top_on_the_structures_mesh": -0.67, "parting_C2–H3_Å": 1.13, "forming_H3–O36_Å": 2.08, "bonded": "C to 1 Ru; O to 3 Ru"}, "top": {"eV_against_the_top_on_the_structures_mesh": 0.0, "parting_C2–H3_Å": 1.44, "forming_H3–O36_Å": 1.24, "bonded": "C to 1 Ru (×2); H to 1 Ru; O to 3 Ru"}, "after": {"eV_against_the_top_on_the_structures_mesh": -0.81, "parting_C2–H3_Å": 2.89, "forming_H3–O36_Å": 1.0, "bonded": "C to 3 Ru; H to 1 Ru (×2); C to 1 Ru; O to 3 Ru"}}, "at_the_top": {"bonds_to_the_slab_Å": {"C2–Ru(s)": [2.18], "C13–Ru(s)": [2.42], "H14–Ru(s)": [1.99], "O36–Ru(s)": [2.06, 2.07, 2.2]}, "own_bonds_Å": {"Ru1–C2": 2.27, "Ru1–C5": 2.16, "C2–C5": 1.45, "C5–C6": 1.51, "Ru1–C10": 2.26, "C5–C10": 1.45, "Ru1–C12": 2.19, "C10–C12": 1.44, "Ru1–C13": 2.21, "C12–C13": 1.43, "C12–C16": 1.5, "C20–C24": 1.53, "Ru1–C27": 2.22, "C24–C27": 1.5, "Ru1–C28": 2.19, "C27–C28": 1.44, "Ru1–C30": 2.18, "C28–C30": 1.44, "Ru1–C32": 2.18, "C30–C32": 1.44, "Ru1–C34": 2.2, "C27–C34": 1.43, "C32–C34": 1.44, "H3–O36": 1.24}, "bader_charge_e": -0.64, "bader_charges_e": {"Ru1": 0.69, "C2": -0.42, "C5": -0.1, "C6": 0.01, "C10": -0.14, "C12": -0.06, "C13": -0.24, "C16": 0.02, "C20": 0.03, "C24": 0.07, "C27": -0.07, "C28": -0.11, "C30": -0.09, "C32": -0.11, "C34": -0.1, "O36": -0.98}, "work_function_eV": {"clean": 5.29, "with_it": 3.76}, "d_band_centre_of_the_bonded_atoms_when_clean_eV": -1.46, "largest_move_of_a_slab_atom_Å": 0.11, "wavenumbers_cm-1": "1378i 12 30 41 51 59 72 78 106 130 131 143 150 161 202 212 228 247 264 277 320 330 342 344 363 377 397 408 410 454 462 472 504 507 576 589 590 670 772 796 801 809 814 833 853 862 869 875 889 901 904 924 962 966 988 998 1002 1003 1020 1025 1033 1036 1047 1085 1169 1200 1213 1214 1253 1287 1304 1309 1334 1346 1349 1352 1355 1361 1373 1381 1413 1413 1419 1426 1431 1432 1447 1447 1464 2738 2815 2858 2916 2942 2947 2967 2976 2983 3014 3020 3021 3030 3048 3083 3123 3127 3135 3146", "structure_Å": "Ru1 0.00 0.00 3.90; C2 0.45 -1.36 2.14; H3 1.44 -0.31 2.09; H4 1.11 -2.19 2.43; C5 -0.87 -1.56 2.68; C6 -1.29 -2.90 3.24; H7 -0.41 -3.51 3.47; H8 -1.91 -2.78 4.15; H9 -1.89 -3.46 2.50; C10 -1.87 -0.51 2.75; H11 -2.83 -0.83 3.17; C12 -1.67 0.92 2.82; C13 -0.47 1.58 2.43; H14 0.31 1.18 1.74; H15 -0.33 2.62 2.75; C16 -2.80 1.74 3.38; H17 -3.52 1.98 2.56; H18 -2.44 2.70 3.77; H19 -3.36 1.19 4.16; C20 4.23 -0.84 5.68; H21 4.39 0.13 6.16; H22 3.92 -1.56 6.45; H23 5.19 -1.18 5.26; C24 3.18 -0.75 4.56; H25 3.52 -0.05 3.78; H26 3.07 -1.73 4.07; C27 1.85 -0.29 5.09; C28 0.80 -1.13 5.61; H29 0.83 -2.22 5.65; C30 -0.28 -0.29 6.05; H31 -1.20 -0.63 6.51; C32 0.10 1.07 5.80; H33 -0.49 1.96 6.03; C34 1.41 1.06 5.21; H35 1.98 1.93 4.88; O36 2.33 0.18 1.38; Ru(s) 0.82 -0.76 0.08; Ru(s) -0.53 1.69 0.01; Ru(s) 3.64 -0.73 0.06; Ru(s) 2.24 1.74 0.04"}}, "notes": ["Ru(EtCp)(dmpd)* is taken as it lands from the gas, with no full bond from its Ru to the slab. A form with one may be much lower, and may be the one in which it lands on another face.", "Whatever has over nine atoms other than H is in a wider cell than the rest. Each energy is taken against its own cell's clean slab."], "run_times": ["a search for a fragment's poses with the learned potential PET-MAD (135 atoms): 786 s on 16 vCPUs (AMD EPYC).", "a search for a step's saddles with the learned potential PET-MAD (136 atoms): 1,784 s on 16 vCPUs (AMD EPYC).", "rev-vdW-DF2 search for a saddle and its ends in our DFT code, with the learned potential PET-MAD choosing the steps, 2 runs (136 atoms): 1,709 to 2,222 s each on 16 vCPUs (AMD EPYC).", "rev-vdW-DF2 relaxation of a slab in our DFT code (100 atoms): 82 s on 16 vCPUs (AMD EPYC).", "rev-vdW-DF2 single point on a slab in our DFT code, with a search for lower electronic states, 3 runs (100 to 136 atoms): 43 to 1,062 s each on 16 vCPUs (AMD EPYC).", "r²SCAN+rVV10 single point on a slab in our DFT code, with a search for lower electronic states, 2 runs (100 to 136 atoms): 330 to 438 s each on 16 vCPUs (AMD EPYC).", "optB88-vdW single point on a slab in our DFT code, with a search for lower electronic states, 2 runs (100 to 136 atoms): 94 to 126 s each on 16 vCPUs (AMD EPYC).", "RPBE single point on a slab in our DFT code, with a search for lower electronic states, 2 runs (100 to 136 atoms): 73 to 99 s each on 16 vCPUs (AMD EPYC).", "searches for saddles and their ends with a learned potential, and not DFT (136 atoms): 17 s on one shared H100.", "rev-vdW-DF2 force constants of an adsorbate by finite differences in our DFT code, 6 runs (136 atoms): 1,261 to 1,759 s each on 16 vCPUs (AMD EPYC)."]}